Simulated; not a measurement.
{"formula": "La3Ga4Si2", "space_group": "C2/m", "property": "relaxed structure and formation energy", "method": {"name": "r²SCAN", "program": "dft", "known_error": "On alloys and other crystals with few anions or none in our tests, it missed measured formation enthalpies by 0.05 eV per atom and volumes by 1.5% on average. Its competing phases and elements may have used any of our builds. Put on one zero, their energies agreed within 0.13 meV per atom in nine of ten, but about one magnetic run in fifty ended in another state."}, "notes": ["The hull is built from a list of measured and predicted phases of these elements, in the same method. Most of those were relaxed by a learned potential and then loosely by DFT, which in a few left the potential's cell as it was.", "The states at the Fermi level are averaged over about 0.1 eV.", "A label such as La1 counts that element's sites, in the structure's order.", "The formation energy is relative to double hcp La, α-Ga and diamond Si.", "Our list of phases has no other structure of this formula, so none was compared."], "structure": {"cell": {"a": 11.555, "b": 4.207, "c": 8.548, "beta": 97.33}, "sites": [["La", "2a", 0, 0, 0], ["La", "4i", 0.3323, 0, 0.335], ["Ga", "4i", 0.0517, 0, 0.3839], ["Ga", "4i", 0.2762, 0, 0.9429], ["Si", "4i", 0.3873, 0, 0.7217]], "relaxed_in": "r²SCAN", "before_relaxation": {"source": "a calculated one from the Alexandria database", "space_group": "C2/m", "cell": {"a": 11.516, "b": 4.233, "c": 8.57, "beta": 98.47}, "sites": [["La", "2a", 0, 0, 0], ["La", "4i", 0.3323, 0, 0.3355], ["Ga", "4i", 0.0533, 0, 0.3851], ["Ga", "4i", 0.2754, 0, 0.9413], ["Si", "4i", 0.3893, 0, 0.7236]]}}, "values": {"formation_energy_eV_per_atom": -0.827, "energy_above_hull_meV_per_atom": 0, "cohesive_energy_eV_per_atom": 4.44, "band_gap_eV": 0.0, "states_at_fermi_level_per_eV_per_atom": 0.3, "unenhanced_sommerfeld_coefficient_mJ_per_K2_per_mol_of_atoms": 0.7, "density_g_per_cm3": 6.06, "volume_Å3_per_atom": 22.89, "magnetic_order": "none", "dimensions_of_bonding": 3, "is_polar": false, "nearest_neighbours_Å": {"Ga–Si": 2.42, "La–Ga": 3.26}, "neighbours": {"La1": "8 Ga (2 at 3.26, 2 at 3.29 and 4 at 3.32 Å) and 4 Si at 3.31 Å", "La2": "8 Ga at 3.28 to 3.34 Å and 4 Si (2 at 3.28, 1 at 3.29 and 1 at 3.34 Å)", "Ga1": "2 Si at 2.43 Å, 1 Ga at 2.44 Å and 6 La at 3.26 to 3.34 Å", "Ga2": "1 Si at 2.42 Å, 2 Ga at 2.43 Å and 6 La at 3.29 to 3.33 Å", "Si": "3 Ga (1 at 2.42 and 2 at 2.43 Å) and 6 La at 3.28 to 3.34 Å"}, "lowest_mixture_of_other_formulas": [{"formula": "La2Ga3Si", "space_group": "Pmm2", "share_of_atoms": 0.667, "formation_energy_eV_per_atom": -0.829, "structure_is_from": "Alexandria"}, {"formula": "LaGaSi", "space_group": "I4_1md", "share_of_atoms": 0.333, "formation_energy_eV_per_atom": -0.81, "structure_is_from": "the Materials Project"}], "energy_above_that_mixture_meV_per_atom": -5}, "notes_on_the_results": {"notes": ["DFT reaches this structure both by itself and after a learned potential has taken the relaxation's first steps. No distortion of lower symmetry was looked for, except any that an order of spins or orbitals brings, so the crystal may be unstable against one.", "No lower state came from starting with parallel spins."]}, "run_times": {"relaxation_and_ground_state": ["The learned potential PET-MAD, first guess at the structure, which DFT may not use (9 atoms): 12 s on 4 vCPUs (AMD EPYC).", "r²SCAN single point, 3 runs (9 atoms): from 12 s (162 k-points, light settings) to 17 s (48 k-points, spin-polarised) on 4 vCPUs (AMD EPYC), summing to 44 s.", "r²SCAN single point, 3 runs (9 atoms): from 8 s (162 k-points, spin-polarised, light settings) to 11 s (480 k-points) on 16 vCPUs (AMD EPYC), summing to 27 s.", "r²SCAN relaxation, 2 runs (9 atoms): 8 s (80 k-points, 5 steps) and 13 s (200 k-points, 6 steps) on 16 vCPUs (AMD EPYC).", "r²SCAN single point with band energies (9 atoms, 240 k-points, bands at 314 k-points): 17 s on 16 vCPUs (AMD EPYC).", "Together these used 21 vCPU-minutes."]}}